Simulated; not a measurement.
{"formula": "Rb2HoBiSe4", "space_group": "P2/m", "property": "refractive index and optical absorption", "method": {"name": "r²SCAN+rVV10 by independent particles, moved to HSE06's gap, without excitons, local fields, phonons or spin–orbit coupling", "program": "Our DFT code (and our DFT code for the ground state's spin–orbit coupling)", "known_error": "We have no test with 4f electrons held in the core, and in our tests on 54 other crystals with direct gaps over 1.2 eV, it missed the refractive index measured below the gap by 3% on average."}, "notes": ["If p, d or f levels of Bi form a band edge, spin–orbit coupling mixes them, which can shrink the spread between polarisations. The 4f electrons of Ho are held in the core, so every transition from or to them is missing, and the real crystal can absorb light below these onsets.", "The onsets share the error of HSE06's gap. In our tests on 56 compounds of Tl, Pb or Bi, HSE06 without spin–orbit coupling missed the measured gap by 0.5 eV on average, and was usually too wide.", "Coordinates of k are in the reciprocal axes of the conventional cell.", "The remaining notes are on the crystal's structure and ground state.", "Ho is calculated as trivalent, with its 4f electrons held in the core, so their moment and levels are left out. Its PAW file is pslibrary's, regenerated with an added f projector that was set by agreement with VASP.", "Without spin–orbit coupling, the gap in r²SCAN+rVV10 of a compound of Pb, Bi or Po can be far wider than the real one, as it is in PbTe and Bi₂Te₃.", "With spin–orbit coupling a gap in r²SCAN+rVV10 is usually too narrow, so it needn't be nearer the real one than the gap without."], "structure": {"cell": {"a": 7.367, "b": 4.222, "c": 8.255, "beta": 107.02}, "sites": [["Rb", "1a", 0, 0, 0], ["Rb", "1e", 0.5, 0.5, 0], ["Ho", "1f", 0, 0.5, 0.5], ["Bi", "1g", 0.5, 0, 0.5], ["Se", "2m", 0.225, 0, 0.6979], ["Se", "2n", 0.2576, 0.5, 0.2978]], "relaxed_in": "r²SCAN+rVV10", "starting_structure": "a calculated one from the Alexandria database"}, "values": {"refractive_index_at_long_wavelengths": 2.58, "electronic_permittivity": 6.67, "refractive_index_at_589_nm": 2.85, "refractive_index_at_589_nm_by_polarisation": {"nearly perpendicular to the ab plane": 2.62, "at 5° from a": 2.96, "along b": 2.96}, "birefringence_at_long_wavelengths": 0.22, "birefringence_at_589_nm": 0.341, "abbe_number": null, "onset_of_direct_absorption_at_1_per_μm_eV": 2.74, "onset_above_band_gap_eV": 0.32, "onset_of_direct_absorption_at_10_per_μm_eV": 3.2, "direct_absorption_at_589_nm_per_μm": 0, "efficiency_of_an_ideal_solar_cell_0.5_μm_thick_by_direct_absorption_percent": 7.8}, "ground_state": {"method": "r²SCAN+rVV10", "program": "Our DFT code, and our DFT code for spin–orbit coupling", "energy_above_hull_meV_per_atom": 1, "magnetic_order_without_4f_moments": "none"}, "notes_on_the_results": {"notes": ["Every transition is moved up by 0.31 eV, which makes the least direct gap 2.57 eV, as in HSE06. The band gap in HSE06 is 2.43 eV, and without phonons nothing is absorbed between the two.", "The transition across r²SCAN+rVV10's least direct gap, at the zone-boundary point k = (0.5, 0, 0), is allowed: its Kane energy 2|p|²/m is 1.67 eV, as a mean over polarisations.", "Some polarisation reaches 1 per μm at 2.59 eV, and at 3.02 eV all of them do, a spread of 0.43 eV. The first polarisation lies perpendicular to the bc plane and the last at 17° from c, 73° apart.", "Up to 10 eV, the mean ε₂, smoothed by 0.1 eV, has peaks of 13 at 3.8 eV and 5.0 at 6.6 eV.", "The mean index rises by 0.2846 from 656 to 486 nm, for an Abbe number of 6.5, which doesn't count, since the crystal absorbs at or near those wavelengths.", "The mean indices, the absorption, its onsets and the efficiency are from n and k averaged over the three principal polarisations, whose permittivities are the eigenvalues of the complex tensor. The electronic permittivity is the mean of those eigenvalues in the static limit, and so needn't be the mean index squared.", "Sunlight (AM1.5G) offers 7.1 mA/cm² above the band gap of 2.43 eV, of which a film 500 nm thick on a mirror, with no reflection at its front, absorbs 4.0 by direct transitions. With only the radiative loss of a perfect absorber with that gap, a film's efficiency would be 7.8%.", "Spin–orbit coupling, which is left out, narrows the least direct gap by an estimated 0.55 eV, and may move the onsets by as much. The absorption at 589 nm could then be much stronger. A solar cell's efficiency could be far from this one. That estimate is from r²SCAN's gaps with and without the coupling, in our DFT code.", "The remaining notes are on the crystal's structure and ground state.", "The earlier builds can't add it with PAW files that hold 4f electrons in the core. The two runs' gaps are 1.64 eV with the coupling and 2.15 eV without it, and the gap that is given adds that change to the ground state's own."]}, "run_times": {"this_property": ["Our DFT code, HSE06 single point with band energies (8 atoms, 48 k-points, bands at 6 k-points): 98 s on 16 vCPUs (Intel Xeon).", "Our DFT code, r²SCAN+rVV10 single point with independent-particle optics (8 atoms, 72 k-points, 36-point k-mesh for the optics, 103 bands, k·p interpolation between the k-points): 88 s on 4 vCPUs (Intel Xeon).", "Our DFT code, r²SCAN+rVV10 single point with independent-particle optics (8 atoms, 72 k-points, 1 k-point for the optics, 21 empty bands): 39 s on 4 vCPUs (Intel Xeon).", "Together these used 35 vCPU-minutes."]}}